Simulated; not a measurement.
{"formula": "CdZnTe2", "space_group": "P-4m2", "property": "relaxed structure and formation energy", "method": {"name": "r²SCAN+rVV10", "program": "dft", "known_error": "On compounds with a large volume per atom in our tests, it missed measured formation enthalpies by 0.06 eV per atom and volumes by 1.7% on average. Its competing phases and elements may have used one too. Put on one zero, their energies agreed within 0.13 meV per atom in nine of ten, but about one magnetic run in fifty ended in another state."}, "notes": ["A learned potential took the relaxation's first steps, and DFT finished it. No distortion of lower symmetry was looked for, except any that an order of spins or orbitals brings, so the crystal may be unstable against one.", "The values with spin–orbit coupling rest on a further run, with no atom moved. All the others leave it out.", "The hull is built from a list of measured and predicted phases of these elements, in the same method. Most of those were relaxed by a learned potential and then loosely by DFT, which in a few left the potential's cell as it was.", "The formation energy is relative to hcp Cd, hcp Zn and trigonal Te.", "The gap in r²SCAN+rVV10 is typically 20 to 30% too narrow, by our tests.", "With spin–orbit coupling a gap in r²SCAN+rVV10 is usually too narrow, so it needn't be nearer the real one than the gap without."], "structure": {"cell": {"a": 4.436, "c": 6.346}, "sites": [["Cd", "1a", 0, 0, 0], ["Zn", "1c", 0.5, 0.5, 0.5], ["Te", "2g", 0, 0.5, 0.2705]], "relaxed_in": "r²SCAN+rVV10", "before_relaxation": {"source": "an ordered model of a disordered alloy, made by putting other elements into a structure from the Materials Project or the Crystallography Open Database and relaxing it with the learned potential PET-OMat", "space_group": "P-4m2", "cell": {"a": 4.522, "c": 6.426}, "sites": [["Cd", "1a", 0, 0, 0], ["Zn", "1c", 0.5, 0.5, 0.5], ["Te", "2g", 0, 0.5, 0.2701]]}}, "values": {"formation_energy_eV_per_atom": -0.513, "energy_above_hull_meV_per_atom": 12, "cohesive_energy_eV_per_atom": 2.52, "band_gap_eV": 1.38, "gap_is_direct": true, "least_direct_gap_eV": 1.38, "density_g_per_cm3": 5.76, "volume_Å3_per_atom": 31.22, "magnetic_order": "none", "formation_energy_with_spin_orbit_eV_per_atom": -0.505, "band_gap_with_spin_orbit_eV": 1.11, "least_direct_gap_with_spin_orbit_eV": 1.11, "dimensions_of_bonding": 3, "is_polar": false, "nearest_neighbours_Å": {"Zn–Te": 2.65, "Cd–Te": 2.8}, "neighbours": {"Cd": "4 Te at 2.80 Å [CdTe₄ tetrahedron, angles 105 to 112°]", "Zn": "4 Te at 2.65 Å [ZnTe₄ tetrahedron]", "Te": "2 Zn at 2.65 Å and 2 Cd at 2.80 Å"}, "lowest_mixture_of_other_formulas": [{"formula": "CdTe", "space_group": "F-43m", "share_of_atoms": 0.5, "formation_energy_eV_per_atom": -0.517, "structure_is_from": "the Materials Project"}, {"formula": "ZnTe", "space_group": "F-43m", "share_of_atoms": 0.5, "formation_energy_eV_per_atom": -0.534, "structure_is_from": "the Materials Project"}], "energy_above_that_mixture_meV_per_atom": 12}, "notes_on_the_results": {"notes": ["Through its 4 Te, Cd shares corners with 4 Cd (Cd–Te–Cd 105°) and 8 Zn. Through its 4 Te, Zn shares corners with 8 Cd and 4 Zn (Zn–Te–Zn 113°).", "Another structure of this formula, one from the Materials Project in space group I-42d, lies 8 meV per atom below the crystal. That structure has a formation energy of −0.522 eV per atom and 31.2 Å³ per atom, and is listed with 8 atoms in its primitive cell. On its own mesh of k-points, that structure's gap is 1.4 eV in r²SCAN+rVV10.", "The relaxed crystal is itself among the listed phases, one built by analogy.", "No moments survive from a start with parallel spins.", "The band gap is direct, at Γ."]}, "run_times": {"relaxation_and_ground_state": ["The learned potential PET-MAD, first guess at the structure, which DFT may not use (4 atoms): 8 s on 4 vCPUs (Intel Xeon).", "r²SCAN+rVV10 single point, 3 runs (4 atoms): from 6 s (72 k-points, spin-polarised) to 8 s (75 k-points) on 4 vCPUs (Intel Xeon), summing to 20 s.", "r²SCAN+rVV10 relaxation (4 atoms, 72 k-points, 5 steps): 7 s on 4 vCPUs (Intel Xeon 6975P-C).", "r²SCAN+rVV10 single point with band energies, 2 runs (4 atoms, 72 k-points): 9 s (bands at 13 k-points) and 16 s (bands at 66 k-points) on 4 vCPUs (Intel Xeon).", "r²SCAN+rVV10+SOC single point with band energies (4 atoms, 75 k-points, bands at 10 k-points): 18 s on 4 vCPUs (Intel Xeon).", "r²SCAN+rVV10+SOC single point with band energies (4 atoms, 75 k-points, with a search for the band edges over many further k-points): 5 s on 16 vCPUs (AMD EPYC).", "Together these used 6.5 vCPU-minutes."]}}